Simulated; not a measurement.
{"material": "amorphous Si₂Ta₂O₉ on SiGe₃", "family": "amorphous insulators on silicon, germanium and other cubic channels", "design": {"channel": "SiGe3", "host": "Ta", "guest": "Si", "share": 0.5, "nitrogen": 0}, "what": "one periodic stack of amorphous Si₂Ta₂O₉ and SiGe₃(001), with two interfaces", "formula": "Ta20Ge64O106Si44", "method": "A stack is periodic, with two abrupt interfaces on SiGe₃(001), and has no native oxide, interlayer, hydrogen or fixed charge. The insulator has just enough extra anions to take the electrons of the faces' cut bonds. The channel is an unstrained, ordered cell of eight atoms, and not a random alloy. The insulator was melted and quenched between the faces by the learned potential PET-MAD, with every mass set to 25 u, under restraints that keep the channel whole, its back bonds free of anions, the anions apart and the film unpolarised. Then r²SCAN relaxed it for up to about eight steps at one k-point, with the channel's inner planes held, and lined up the two sides by the potentials at their atoms. The insulator's edges are medians over 6 cells of the glass alone, which PET-MAD quenched and r²SCAN relaxed. They are from PBE0 with 1/ε∞ of exact exchange, in one snapshot of PET-MAD's zero-point and 300 K vibrations. The channel's edges are HSE06's at r²SCAN's lattice, with the valence edge raised as spin–orbit coupling raises r²SCAN's. The code is our DFT code, but for the channel's lattice and spin–orbit shift and the glass's ε∞, which are VASP's.", "check_against_measurements": {"summary": "This method failed its check, against internal photoemission from one group on 12 channels and photoemission from seven groups on silicon. Between channels, a change in the insulator's conduction edge over the channel's valence edge was 0.68 eV off (root mean square), where 0.5 was allowed and predicting no change gives 0.70. A change of insulator was 0.69 eV off for electrons, against 0.64, and 0.87 for holes, against 0.92. Without silica, both were about twice as far off as predicting no change. Against internal photoemission, the conduction edges of insulators other than silica lay 0.5 eV too low on silicon, on average, and 0.5 eV too high on germanium. Barriers for holes were 0.7 eV too high on average, and Al₂O₃'s and HfO₂'s on silicon 0.9 to 2.3 eV too high. Nine of the alloy channels weren't compared, SiGe among them. The channel's gap, which the barrier for electrons subtracts, is unchecked, as are the density, the permittivity and the bonds.", "properties": {}}, "caveats": ["The potential feels no long-range field, and it sets where the ions near the interface end up, and so the interface's dipole. Melting eight pairs again in r²SCAN moved their mean barriers by up to 0.7 eV, and the standard errors leave that out.", "A stack has a gap if r²SCAN gives it over 0.3 eV at its one k-point. The others are averaged in, and the mean is unsound if they are the majority.", "By our own rule, a cell is partly crystallised if its cations' strongest Bragg peak is over half a perfect crystal's. Glassy ones have 0.15 to 0.4 of it, and some lie between.", "The hybrid's gaps of these glasses can miss those of real films by about 2 eV either way. Silica's is 9.9 eV against a measured 8.9 (Afanas'ev and Stesmans, 2000)."], "this_stack": {"electron_barrier_ev": 1.108, "hole_barrier_ev": 4.831, "r2scan_gap_at_one_k_point_ev": 0.748}, "mean_of_all_stacks": {"electron_barrier_ev": 1.589, "hole_barrier_ev": 4.35, "percent_with_a_gap": 100.0}, "partly_crystallised": false, "strongest_bragg_peak_of_the_cations": 0.312, "mean_atom_of_the_channel_faces": {"bonds_to_insulator_anions": 2.188, "bonds_to_insulator_cations": 0.0, "bonds_along_the_face": 0.0, "share_with_under_four_bonds": 0.062}, "largest_force_left_ev_angstrom": 0.11, "quench_ps": 13.8, "structure_from_learned_potential": {"lattice_angstrom": [[11.229, 0.0, 0.0], [0.0, 11.229, 0.0], [0.0, 0.0, 33.305]], "sites_fractional": [["Ge", 0.991, 0.973, 0.4173], ["Ge", 0.2566, 0.2893, 0.414], ["Ge", 0.0385, 0.5306, 0.4212], ["Ge", 0.2629, 0.7452, 0.4234], ["Ge", 0.4781, 0.9781, 0.4155], ["Ge", 0.7769, 0.2446, 0.4165], ["Ge", 0.4907, 0.4665, 0.419], ["Ge", 0.7651, 0.7751, 0.4261], ["Ge", 0.3662, 0.1306, 0.3792], ["Ge", 0.3833, 0.62, 0.3793], ["Ge", 0.8821, 0.1101, 0.3739], ["Ge", 0.8699, 0.621, 0.3846], ["Si", 0.1275, 0.3968, 0.3717], ["Si", 0.1384, 0.8677, 0.3794], ["Si", 0.6378, 0.3689, 0.3782], ["Si", 0.6316, 0.8751, 0.3785], ["Si", 0.247, 0.9991, 0.3378], ["Si", 0.258, 0.5088, 0.3344], ["Si", 0.7471, 0.9967, 0.3357], ["Si", 0.7505, 0.5011, 0.3388], ["Ge", 0.0039, 0.2533, 0.3369], ["Ge", 0.9997, 0.7489, 0.3399], ["Ge", 0.504, 0.25, 0.3381], ["Ge", 0.5045, 0.7504, 0.3381], ["Ge", 0.1264, 0.1236, 0.295], ["Ge", 0.3736, 0.3764, 0.295], ["Ge", 0.1264, 0.6236, 0.295], ["Ge", 0.3736, 0.8764, 0.295], ["Ge", 0.6264, 0.1236, 0.295], ["Ge", 0.8736, 0.3764, 0.295], ["Ge", 0.6264, 0.6236, 0.295], ["Ge", 0.8736, 0.8764, 0.295], ["Ge", 0.0014, 0.9986, 0.2519], ["Ge", 0.2486, 0.2514, 0.2519], ["Ge", 0.0014, 0.4986, 0.2519], ["Ge", 0.2486, 0.7514, 0.2519], ["Ge", 0.5014, 0.9986, 0.2519], ["Ge", 0.7486, 0.2514, 0.2519], ["Ge", 0.5014, 0.4986, 0.2519], ["Ge", 0.7486, 0.7514, 0.2519], ["Ge", 0.3736, 0.1236, 0.2098], ["Ge", 0.3736, 0.6236, 0.2098], ["Ge", 0.8736, 0.1236, 0.2098], ["Ge", 0.8736, 0.6236, 0.2098], ["Si", 0.1264, 0.3764, 0.2098], ["Si", 0.1264, 0.8764, 0.2098], ["Si", 0.6264, 0.3764, 0.2098], ["Si", 0.6264, 0.8764, 0.2098], ["Si", 0.2486, 0.9986, 0.1686], ["Si", 0.2486, 0.4986, 0.1686], ["Si", 0.7486, 0.9986, 0.1686], ["Si", 0.7486, 0.4986, 0.1686], ["Ge", 0.0014, 0.2514, 0.1686], ["Ge", 0.0014, 0.7514, 0.1686], ["Ge", 0.5014, 0.2514, 0.1686], ["Ge", 0.5014, 0.7514, 0.1686], ["Ge", 0.1264, 0.1236, 0.1264], ["Ge", 0.3736, 0.3764, 0.1264], ["Ge", 0.1264, 0.6236, 0.1264], ["Ge", 0.3736, 0.8764, 0.1264], ["Ge", 0.6264, 0.1236, 0.1264], ["Ge", 0.8736, 0.3764, 0.1264], ["Ge", 0.6264, 0.6236, 0.1264], ["Ge", 0.8736, 0.8764, 0.1264], ["Ge", 0.9996, 0.0053, 0.0808], ["Ge", 0.2481, 0.2521, 0.0822], ["Ge", 0.0109, 0.4944, 0.0844], ["Ge", 0.2457, 0.7565, 0.0818], ["Ge", 0.4962, 0.0074, 0.0829], ["Ge", 0.7468, 0.2517, 0.0817], ["Ge", 0.499, 0.5077, 0.0825], ["Ge", 0.7417, 0.7554, 0.0848], ["Ge", 0.3576, 0.1182, 0.038], ["Ge", 0.3618, 0.6228, 0.0388], ["Ge", 0.8655, 0.1225, 0.0355], ["Ge", 0.8782, 0.6236, 0.0499], ["Si", 0.1349, 0.3834, 0.0379], ["Si", 0.1335, 0.8942, 0.0378], ["Si", 0.6378, 0.3942, 0.0419], ["Si", 0.6282, 0.8886, 0.0432], ["Si", 0.2495, 0.9596, 0.9789], ["Si", 0.2792, 0.4675, 0.9891], ["Si", 0.813, 0.9905, 0.9796], ["Si", 0.7824, 0.5029, 0.003], ["Ge", 0.9772, 0.2827, 0.9975], ["Ge", 0.9867, 0.7615, 0.0085], ["Ge", 0.4929, 0.2742, 0.0085], ["Ge", 0.4745, 0.7874, 0.0035], ["O", 0.3533, 0.7918, 0.621], ["Si", 0.7416, 0.632, 0.7482], ["Ta", 0.1903, 0.7554, 0.7796], ["O", 0.5957, 0.3953, 0.9044], ["Si", 0.0252, 0.3154, 0.4669], ["Ta", 0.0138, 0.4915, 0.8829], ["Si", 0.787, 0.6151, 0.6583], ["O", 0.1246, 0.1832, 0.699], ["O", 0.2372, 0.5803, 0.9602], ["O", 0.4817, 0.3135, 0.6879], ["O", 0.1829, 0.8675, 0.9468], ["O", 0.7828, 0.7883, 0.904], ["O", 0.5496, 0.4317, 0.6178], ["O", 0.5199, 0.1956, 0.6016], ["O", 0.3049, 0.6943, 0.4718], ["O", 0.3039, 0.7252, 0.8953], ["Si", 0.3809, 0.7252, 0.5111], ["O", 0.0989, 0.4714, 0.6384], ["Ta", 0.8213, 0.9018, 0.861], ["O", 0.7932, 0.9302, 0.6607], ["O", 0.8686, 0.398, 0.9854], ["Ta", 0.0481, 0.0433, 0.8179], ["Si", 0.0156, 0.4862, 0.6777], ["Ta", 0.7256, 0.8849, 0.608], ["O", 0.4714, 0.34, 0.767], ["O", 0.5352, 0.6971, 0.8544], ["Si", 0.9806, 0.0909, 0.5033], ["Si", 0.3482, 0.6308, 0.7056], ["Ta", 0.3881, 0.6267, 0.8592], ["O", 0.2349, 0.0879, 0.9551], ["O", 0.2455, 0.4159, 0.7702], ["O", 0.9955, 0.2359, 0.5062], ["O", 0.8882, 0.1225, 0.6918], ["O", 0.5935, 0.1588, 0.7355], ["O", 0.744, 0.6106, 0.9716], ["O", 0.0413, 0.4595, 0.4697], ["Si", 0.8356, 0.8879, 0.7603], ["O", 0.7542, 0.7223, 0.6284], ["O", 0.6444, 0.1696, 0.533], ["O", 0.8317, 0.2475, 0.7578], ["O", 0.892, 0.903, 0.5893], ["O", 0.6335, 0.6391, 0.7812], ["Si", 0.3849, 0.4537, 0.7737], ["O", 0.8399, 0.0638, 0.506], ["O", 0.024, 0.6935, 0.9617], ["O", 0.2269, 0.6118, 0.5927], ["O", 0.6335, 0.9774, 0.4861], ["O", 0.6884, 0.947, 0.9589], ["O", 0.7213, 0.5684, 0.8529], ["Ta", 0.3347, 0.0414, 0.776], ["O", 0.9362, 0.1639, 0.837], ["O", 0.3254, 0.1878, 0.6484], ["O", 0.8716, 0.4954, 0.9111], ["O", 0.1347, 0.8255, 0.5945], ["Ta", 0.4387, 0.3107, 0.6322], ["Si", 0.1188, 0.4786, 0.7611], ["O", 0.5142, 0.2368, 0.9565], ["O", 0.3696, 0.8807, 0.4306], ["O", 0.4124, 0.5455, 0.7378], ["O", 0.7659, 0.4933, 0.6332], ["O", 0.7283, 0.2938, 0.5941], ["O", 0.9435, 0.4523, 0.835], ["O", 0.8559, 0.8458, 0.9875], ["Ta", 0.7109, 0.773, 0.9545], ["Si", 0.6565, 0.6739, 0.8285], ["Ta", 0.1988, 0.0923, 0.6588], ["O", 0.3748, 0.371, 0.4364], ["Ta", 0.1696, 0.7069, 0.9314], ["O", 0.4273, 0.6021, 0.5318], ["O", 0.926, 0.5987, 0.6724], ["O", 0.5665, 0.5034, 0.4641], ["O", 0.1414, 0.0996, 0.6061], ["Si", 0.5846, 0.0163, 0.7445], ["O", 0.0374, 0.0442, 0.4616], ["O", 0.1003, 0.1304, 0.8833], ["O", 0.2576, 0.3497, 0.9559], ["O", 0.4505, 0.7245, 0.692], ["O", 0.0939, 0.8731, 0.8022], ["O", 0.9791, 0.9528, 0.8702], ["O", 0.3084, 0.398, 0.6113], ["O", 0.3411, 0.2468, 0.8948], ["O", 0.0296, 0.9768, 0.6547], ["O", 0.5639, 0.8936, 0.6298], ["O", 0.1042, 0.6039, 0.7857], ["O", 0.9517, 0.3611, 0.6896], ["O", 0.1503, 0.2565, 0.4513], ["O", 0.025, 0.2366, 0.947], ["O", 0.1211, 0.3745, 0.8923], ["Si", 0.2581, 0.7512, 0.5883], ["O", 0.2406, 0.7028, 0.727], ["Si", 0.9076, 0.9812, 0.6821], ["O", 0.4697, 0.3508, 0.5302], ["O", 0.711, 0.6254, 0.7009], ["O", 0.7104, 0.0549, 0.5969], ["Ta", 0.9752, 0.2253, 0.7238], ["O", 0.7288, 0.3449, 0.8286], ["O", 0.7074, 0.755, 0.4754], ["O", 0.305, 0.5593, 0.6664], ["O", 0.9098, 0.3097, 0.4362], ["O", 0.3584, 0.1604, 0.7367], ["O", 0.4049, 0.5077, 0.8177], ["O", 0.4975, 0.0082, 0.7854], ["Si", 0.6343, 0.843, 0.5062], ["O", 0.4272, 0.4324, 0.9828], ["Ta", 0.8517, 0.3759, 0.7911], ["O", 0.3049, 0.7201, 0.8162], ["O", 0.0863, 0.6425, 0.8847], ["Ta", 0.5407, 0.4838, 0.5205], ["O", 0.8793, 0.8783, 0.4368], ["O", 0.5478, 0.7469, 0.955], ["O", 0.2245, 0.0778, 0.816], ["O", 0.034, 0.1127, 0.7676], ["Ta", 0.0436, 0.9607, 0.592], ["O", 0.8277, 0.7437, 0.758], ["O", 0.7203, 0.8019, 0.8282], ["O", 0.0467, 0.0216, 0.5392], ["Si", 0.7044, 0.1004, 0.4961], ["O", 0.8808, 0.9433, 0.8033], ["O", 0.6763, 0.4939, 0.556], ["O", 0.7094, 0.952, 0.7513], ["O", 0.3914, 0.502, 0.8977], ["O", 0.2766, 0.9052, 0.7562], ["O", 0.2964, 0.7886, 0.5437], ["O", 0.4963, 0.8058, 0.5029], ["Ta", 0.4378, 0.8688, 0.6644], ["Ta", 0.4323, 0.3548, 0.9255], ["Si", 0.2333, 0.5118, 0.6273], ["Ta", 0.187, 0.2186, 0.9218], ["O", 0.3825, 0.9042, 0.9829], ["O", 0.6811, 0.8421, 0.552], ["O", 0.5109, 0.9571, 0.7083], ["O", 0.9312, 0.9185, 0.7254], ["O", 0.896, 0.0437, 0.9442], ["O", 0.2909, 0.9588, 0.6711], ["O", 0.6923, 0.183, 0.4562], ["O", 0.1191, 0.662, 0.4261], ["O", 0.1056, 0.5121, 0.7145], ["O", 0.0216, 0.3702, 0.7684], ["O", 0.8083, 0.5065, 0.7605], ["Si", 0.479, 0.2456, 0.7305], ["Ta", 0.9207, 0.1372, 0.8958], ["Si", 0.6527, 0.1758, 0.5816], ["O", 0.7656, 0.0449, 0.877], ["Ta", 0.7409, 0.4162, 0.8808], ["Si", 0.6845, 0.4302, 0.6], ["O", 0.8256, 0.2732, 0.8988]]}, "structure_after_r2scan": {"lattice_angstrom": [[11.229, 0.0, 0.0], [0.0, 11.229, 0.0], [0.0, 0.0, 33.305]], "sites_fractional": [["Ge", 0.984, 0.9658, 0.4169], ["Ge", 0.2521, 0.2839, 0.4137], ["Ge", 0.0354, 0.5263, 0.422], ["Ge", 0.2573, 0.7321, 0.4219], ["Ge", 0.464, 0.9674, 0.4125], ["Ge", 0.7703, 0.2386, 0.4162], ["Ge", 0.4858, 0.4578, 0.4181], ["Ge", 0.761, 0.7701, 0.423], ["Ge", 0.3616, 0.128, 0.3788], ["Ge", 0.3813, 0.6133, 0.379], ["Ge", 0.8793, 0.1072, 0.3743], ["Ge", 0.8678, 0.6159, 0.3846], ["Si", 0.1256, 0.394, 0.3725], ["Si", 0.1337, 0.8631, 0.38], ["Si", 0.6357, 0.3659, 0.3782], ["Si", 0.6269, 0.8728, 0.3779], ["Si", 0.2436, 0.9948, 0.3375], ["Si", 0.255, 0.5049, 0.334], ["Si", 0.7446, 0.9951, 0.3351], ["Si", 0.7487, 0.4988, 0.3382], ["Ge", 0.0018, 0.2518, 0.3368], ["Ge", 0.9968, 0.7457, 0.3396], ["Ge", 0.5015, 0.2469, 0.3377], ["Ge", 0.5008, 0.7471, 0.3373], ["Ge", 0.1264, 0.1236, 0.295], ["Ge", 0.3736, 0.3764, 0.295], ["Ge", 0.1264, 0.6236, 0.295], ["Ge", 0.3736, 0.8764, 0.295], ["Ge", 0.6264, 0.1236, 0.295], ["Ge", 0.8736, 0.3764, 0.295], ["Ge", 0.6264, 0.6236, 0.295], ["Ge", 0.8736, 0.8764, 0.295], ["Ge", 0.0014, 0.9986, 0.2519], ["Ge", 0.2486, 0.2514, 0.2519], ["Ge", 0.0014, 0.4986, 0.2519], ["Ge", 0.2486, 0.7514, 0.2519], ["Ge", 0.5014, 0.9986, 0.2519], ["Ge", 0.7486, 0.2514, 0.2519], ["Ge", 0.5014, 0.4986, 0.2519], ["Ge", 0.7486, 0.7514, 0.2519], ["Ge", 0.3736, 0.1236, 0.2098], ["Ge", 0.3736, 0.6236, 0.2098], ["Ge", 0.8736, 0.1236, 0.2098], ["Ge", 0.8736, 0.6236, 0.2098], ["Si", 0.1264, 0.3764, 0.2098], ["Si", 0.1264, 0.8764, 0.2098], ["Si", 0.6264, 0.3764, 0.2098], ["Si", 0.6264, 0.8764, 0.2098], ["Si", 0.2486, 0.9986, 0.1686], ["Si", 0.2486, 0.4986, 0.1686], ["Si", 0.7486, 0.9986, 0.1686], ["Si", 0.7486, 0.4986, 0.1686], ["Ge", 0.0014, 0.2514, 0.1686], ["Ge", 0.0014, 0.7514, 0.1686], ["Ge", 0.5014, 0.2514, 0.1686], ["Ge", 0.5014, 0.7514, 0.1686], ["Ge", 0.1264, 0.1236, 0.1264], ["Ge", 0.3736, 0.3764, 0.1264], ["Ge", 0.1264, 0.6236, 0.1264], ["Ge", 0.3736, 0.8764, 0.1264], ["Ge", 0.6264, 0.1236, 0.1264], ["Ge", 0.8736, 0.3764, 0.1264], ["Ge", 0.6264, 0.6236, 0.1264], ["Ge", 0.8736, 0.8764, 0.1264], ["Ge", 0.9989, 0.0038, 0.081], ["Ge", 0.2503, 0.2508, 0.084], ["Ge", 0.0095, 0.498, 0.0864], ["Ge", 0.2466, 0.7522, 0.0817], ["Ge", 0.4969, 0.0058, 0.0826], ["Ge", 0.7457, 0.2492, 0.0825], ["Ge", 0.4997, 0.5055, 0.0828], ["Ge", 0.739, 0.7591, 0.0855], ["Ge", 0.353, 0.1145, 0.0382], ["Ge", 0.3644, 0.6187, 0.0382], ["Ge", 0.8621, 0.1197, 0.0364], ["Ge", 0.8737, 0.6241, 0.0519], ["Si", 0.1384, 0.3871, 0.0427], ["Si", 0.1302, 0.8864, 0.0379], ["Si", 0.6367, 0.3899, 0.0417], ["Si", 0.6372, 0.8962, 0.0411], ["Si", 0.2501, 0.9391, 0.9807], ["Si", 0.2764, 0.4604, 0.9921], ["Si", 0.7937, 0.9819, 0.982], ["Si", 0.7841, 0.4994, 0.0054], ["Ge", 0.9774, 0.2875, 0.0103], ["Ge", 0.9802, 0.7566, 0.0088], ["Ge", 0.4891, 0.2689, 0.0105], ["Ge", 0.4811, 0.782, 0.0061], ["O", 0.3145, 0.7605, 0.6192], ["Si", 0.7206, 0.5941, 0.744], ["Ta", 0.1662, 0.7144, 0.7726], ["O", 0.5783, 0.3574, 0.9004], ["Si", 0.0211, 0.3072, 0.4678], ["Ta", 0.9856, 0.4633, 0.8828], ["Si", 0.7652, 0.5823, 0.6544], ["O", 0.0959, 0.1596, 0.6895], ["O", 0.229, 0.5655, 0.9601], ["O", 0.4556, 0.2758, 0.6843], ["O", 0.1966, 0.8361, 0.949], ["O", 0.7734, 0.76, 0.9004], ["O", 0.5312, 0.3954, 0.6172], ["O", 0.4958, 0.1621, 0.5968], ["O", 0.307, 0.6708, 0.4691], ["O", 0.2745, 0.6931, 0.8874], ["Si", 0.3749, 0.7092, 0.5089], ["O", 0.0761, 0.4462, 0.6322], ["Ta", 0.8052, 0.862, 0.8552], ["O", 0.76, 0.9018, 0.6557], ["O", 0.878, 0.4002, 0.9887], ["Ta", 0.0174, 0.0022, 0.8049], ["Si", 0.993, 0.4591, 0.6714], ["Ta", 0.6981, 0.85, 0.6029], ["O", 0.4489, 0.3037, 0.7632], ["O", 0.5095, 0.6697, 0.847], ["Si", 0.9701, 0.0852, 0.5021], ["Si", 0.3285, 0.5923, 0.7001], ["Ta", 0.3657, 0.5928, 0.8547], ["O", 0.2282, 0.0633, 0.9558], ["O", 0.224, 0.3769, 0.7643], ["O", 0.0014, 0.2263, 0.5083], ["O", 0.8577, 0.0938, 0.6848], ["O", 0.5665, 0.1203, 0.7321], ["O", 0.7452, 0.6026, 0.9726], ["O", 0.0372, 0.4515, 0.4702], ["Si", 0.8075, 0.851, 0.7535], ["O", 0.7265, 0.6886, 0.6251], ["O", 0.6218, 0.1541, 0.5287], ["O", 0.8128, 0.2147, 0.753], ["O", 0.8661, 0.867, 0.5867], ["O", 0.61, 0.6044, 0.7756], ["Si", 0.362, 0.4172, 0.7696], ["O", 0.8275, 0.0741, 0.503], ["O", 0.0137, 0.6858, 0.9618], ["O", 0.2159, 0.5749, 0.5864], ["O", 0.6325, 0.9604, 0.4844], ["O", 0.6809, 0.9316, 0.9547], ["O", 0.6929, 0.5298, 0.8471], ["Ta", 0.3073, 0.0045, 0.7731], ["O", 0.9309, 0.1261, 0.8298], ["O", 0.3088, 0.1472, 0.6453], ["O", 0.838, 0.4649, 0.9083], ["O", 0.101, 0.7776, 0.5866], ["Ta", 0.4162, 0.2754, 0.6279], ["Si", 0.0977, 0.4393, 0.7549], ["O", 0.5042, 0.2232, 0.9587], ["O", 0.3555, 0.8756, 0.4308], ["O", 0.3898, 0.5101, 0.7339], ["O", 0.749, 0.4574, 0.631], ["O", 0.7077, 0.2557, 0.5939], ["O", 0.9268, 0.4125, 0.8328], ["O", 0.8506, 0.8399, 0.9858], ["Ta", 0.7072, 0.7606, 0.9527], ["Si", 0.6315, 0.6375, 0.8231], ["Ta", 0.1795, 0.0551, 0.6545], ["O", 0.3702, 0.3641, 0.4368], ["Ta", 0.1563, 0.6842, 0.9306], ["O", 0.4299, 0.5949, 0.5328], ["O", 0.9058, 0.5739, 0.6679], ["O", 0.5585, 0.4869, 0.4648], ["O", 0.1402, 0.0421, 0.6009], ["Si", 0.5549, 0.978, 0.7411], ["O", 0.0304, 0.037, 0.4616], ["O", 0.0629, 0.1192, 0.8941], ["O", 0.2527, 0.3394, 0.9586], ["O", 0.4312, 0.6855, 0.6863], ["O", 0.0626, 0.8278, 0.7934], ["O", 0.9614, 0.9209, 0.8636], ["O", 0.2826, 0.3572, 0.6071], ["O", 0.3193, 0.2287, 0.899], ["O", 0.0001, 0.9477, 0.6487], ["O", 0.5344, 0.8562, 0.6252], ["O", 0.0812, 0.563, 0.7799], ["O", 0.9229, 0.3362, 0.6824], ["O", 0.144, 0.2488, 0.4504], ["O", 0.0425, 0.2264, 0.9662], ["O", 0.0916, 0.3546, 0.8996], ["Si", 0.2328, 0.7172, 0.5827], ["O", 0.2194, 0.6663, 0.7199], ["Si", 0.877, 0.9523, 0.6754], ["O", 0.4422, 0.3392, 0.5309], ["O", 0.6894, 0.5854, 0.6969], ["O", 0.6806, 0.0188, 0.5904], ["Ta", 0.9476, 0.1986, 0.7151], ["O", 0.7102, 0.304, 0.8238], ["O", 0.6943, 0.7379, 0.4707], ["O", 0.2862, 0.5179, 0.6613], ["O", 0.897, 0.2971, 0.442], ["O", 0.3308, 0.1247, 0.734], ["O", 0.3781, 0.4689, 0.8141], ["O", 0.4701, 0.9711, 0.7826], ["Si", 0.6223, 0.8245, 0.5014], ["O", 0.4226, 0.4223, 0.9839], ["Ta", 0.8347, 0.3398, 0.7882], ["O", 0.2799, 0.6823, 0.8092], ["O", 0.0548, 0.6136, 0.8868], ["Ta", 0.5269, 0.4637, 0.52], ["O", 0.8714, 0.8735, 0.4379], ["O", 0.5458, 0.7327, 0.9566], ["O", 0.1904, 0.0346, 0.8123], ["O", 0.011, 0.0746, 0.7557], ["Ta", 0.0199, 0.9204, 0.5872], ["O", 0.8069, 0.7071, 0.7522], ["O", 0.7061, 0.7591, 0.8235], ["O", 0.0165, 0.9992, 0.5379], ["Si", 0.69, 0.0907, 0.4918], ["O", 0.8549, 0.9093, 0.7959], ["O", 0.6627, 0.4595, 0.5554], ["O", 0.678, 0.91, 0.7473], ["O", 0.3846, 0.4808, 0.8959], ["O", 0.2522, 0.8698, 0.7521], ["O", 0.2821, 0.7661, 0.5409], ["O", 0.4814, 0.8005, 0.5001], ["Ta", 0.4103, 0.8316, 0.6604], ["Ta", 0.4151, 0.3337, 0.9274], ["Si", 0.2135, 0.4763, 0.6214], ["Ta", 0.1652, 0.2018, 0.93], ["O", 0.3874, 0.8982, 0.9862], ["O", 0.6634, 0.8069, 0.5478], ["O", 0.4813, 0.9194, 0.705], ["O", 0.8995, 0.887, 0.7183], ["O", 0.8721, 0.0402, 0.9435], ["O", 0.2632, 0.9219, 0.6715], ["O", 0.6719, 0.1704, 0.4519], ["O", 0.1087, 0.6624, 0.4288], ["O", 0.0841, 0.4754, 0.7086], ["O", 0.0018, 0.3314, 0.7621], ["O", 0.7898, 0.4723, 0.7582], ["Si", 0.4526, 0.2081, 0.7268], ["Ta", 0.8957, 0.096, 0.8901], ["Si", 0.6288, 0.1444, 0.577], ["O", 0.7441, 0.0035, 0.8703], ["Ta", 0.7192, 0.3801, 0.8758], ["Si", 0.6659, 0.3932, 0.5986], ["O", 0.8163, 0.2409, 0.8927]]}, "definitions": "The barrier for holes is the channel's valence edge less the insulator's, and that for electrons is the insulator's conduction edge less the channel's. By our own rule, the glass's valence edge passes over one filled level for every 20 anions, which in oxides usually puts it 0.2 to 0.7 eV under the highest, and with nitrogen can put it further. Its conduction edge passes over up to as many empty levels that are spread over fewer than ten atoms.", "run_times": ["r²SCAN and HSE06 on the channel's crystal in our DFT code (8 atoms): 227 s on 16 vCPUs (AMD EPYC).", "melt, quench and vibrations of the glass with PET-MAD, 6 runs (104 atoms): 1,718 to 2,191 s each on 4 vCPUs (AMD EPYC).", "r²SCAN relaxation of the glass in our DFT code, 6 runs (104 atoms): 182 to 539 s each on 16 vCPUs (AMD EPYC, Intel Xeon).", "levels of the glass in our DFT code, once with HSE06 and twice with dielectric-dependent PBE0, 6 runs (104 atoms): 229 to 577 s each on 16 vCPUs (AMD EPYC, Intel Xeon).", "melt and quench of the insulator on the channel with PET-MAD, 10 runs (234 atoms): 808 to 2,080 s each on 16 vCPUs (AMD EPYC).", "r²SCAN relaxation of the stack in our DFT code, 10 runs (234 atoms): 269 to 484 s each on 16 vCPUs (AMD EPYC, Intel Xeon)."]}